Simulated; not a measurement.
{"compound": "Ga(C9H16NO2)3", "formula": "C27H48GaN3O6", "g_per_mol": 580.4, "ligands_with_charges_guessed_from_their_bond_lengths": {"C9H16NO2": "CCOCCN=C(C)C=C(C)[O-], bound by 1 N and 1 O"}, "crystal": "The start is a measured structure (at 111 K, O’Donoghue et al., 2018, doi:10.1039/C7NJ04334A; COD 7056889). As it's used here, it's in P2_1/c and is made of molecules, with 4 C27H48GaN3O6 in a primitive cell.", "method": "Plane-wave PAW DFT in VASP 6.6.1, at 520 eV, without spin–orbit coupling. rev-vdW-DF2 relaxed the crystal, with its cell and in its starting symmetry unless a mode at Γ proved clearly unstable, and the free molecule. r²SCAN-D4, r²SCAN+rVV10 and, in all but the dearest crystals, PBE0-D4 are single points on those structures. The compound is taken to stay this crystal and to evaporate whole: melting, other crystal forms, the loss of a ligand and decomposition weren't calculated, so a value doesn't show that it can be sublimed. Each molecule is in a cube that keeps it over 9 Å from its images, with a dipole correction. The crystal's k-mesh is 2×1×1 for its energies, in a primitive cell of 8.5×18.4×20.0 Å, and repeats over at least 10.5 Å for its relaxation. PBE0's exact exchange is cut off at 7 Å in both phases. No larger or smaller molecule was tried in the vapour. Its vibrations weren't calculated, so it has no vapour pressure, and the crystal's stability is untested.", "known_errors": ["In a check against measurements, rev-vdW-DF2 met our marks for enthalpies and temperatures, but missed our mark for changes between like compounds. They're mostly halides, carbonyls, cyclopentadienyls and β-diketonates, with no amide or alkoxide. Some vibrations, single points and gases' shapes were redone after its first scores.", "On 69 measured crystals the enthalpy's mean error was 13% in rev-vdW-DF2, 13% in r²SCAN-D4, 19% in r²SCAN+rVV10 and 11% in PBE0-D4, with biases of +8%, +3%, +17% and +3%. Part of that is the measurements', as two of one compound differ by 13% on average, in the 39 that have several. In rev-vdW-DF2 the change between 92 like pairs was off by 14 kJ/mol (81% of its mean size), with the right sign in 40 of the 53 changes of 10 kJ/mol or more.", "On 29, the kelvins at which a measured pressure is reached were off by 8%, 12%, 8% and 12%, in that order of methods, and the pressures by a mean 1.0, 1.6, 1.0 and 1.7 powers of ten. For the 16 metal-organics, hypothetical packings included, log10 of the calculated pressure over the measured one averaged +1.2, +1.9, +0.1 and +2.4, and 9 M(acac)3's entropies of sublimation were 12 to 20% too high, which r²SCAN+rVV10's high enthalpies offset.", "Hypothetical packings were off by 24% in 25 enthalpies and 15% in 6 temperatures, in rev-vdW-DF2. The worst temperature, ZrBr4's, was off by -44%.", "A second DFT program, our DFT code, repeated 44 early crystals' static energies on the same structures. It differed by a mean 1.5% in r²SCAN+rVV10, but was always lower in rev-vdW-DF2: by 4 to 7% for compounds with carbon, and by up to 18% for halides.", "In small crystals, 680 eV (six tested) or finer grids (five) moved the static energies by 0.6% at most. Another 3 Å on the least vacuum and the mesh's least repeat (eleven) moved them by up to 0.3%, or 2% in SbI3. A larger cell for the vibrations moved six crystals' entropies by up to 1.6%, and their lowest optical modes by up to 7%, but in 39 whose first cell had forces of over 0.04 eV/Å it moved the entropy by up to 6%, and in 17 of those a low mode by 10 to 58%. ", "For a random 30 early molecules of over 35 atoms, a longer search of the gas's shapes, from another seed, gained at most 0.6 kJ/mol (0.3% of the static energy). "], "spin": {"net_unpaired_electrons": "0", "about": "No other spin of the crystal's own molecule was calculated."}, "sublimation": [{"change": "Ga(C9H16NO2)3, crystal → Ga(C9H16NO2)3, gas", "static_energy_kJ_per_mol": {"rev-vdW-DF2": 171.5, "r²SCAN-D4": 153.5, "r²SCAN+rVV10": 179.4, "PBE0-D4": 143.9, "range": "35.5 kJ/mol, 22% of their mean size"}, "enthalpy_at_298_K_kJ_per_mol_guessed_as_2RT_less": {"rev-vdW-DF2": 166.5, "r²SCAN-D4": 148.6, "r²SCAN+rVV10": 174.4, "PBE0-D4": 139.0, "range": "35.4 kJ/mol, 23% of their mean size"}}], "parts_of_the_first_static_energy_kJ_per_mol": {"parting_the_rigid_molecules_in_rev-vdW-DF2": 186.6, "their_relaxing_in_the_gas_in_rev-vdW-DF2": -15.1, "the_D4_term_of_r²SCAN-D4": 105.4, "the_D4_term_of_PBE0-D4": 163.6}, "in_rev-vdW-DF2": {"mean_bonds_Å": {"measured": {"Ga–O": 1.961, "Ga–N": 2.08}, "relaxed_crystal": {"Ga–O": 1.998, "Ga–N": 2.08}, "gas": {"Ga–O": 1.995, "Ga–N": 2.079}}, "crystal": {"density_g_per_cm3": 1.301, "short_contacts_between_molecules_Å": {"H···H": 2.13, "O···H": 2.44, "C···H": 2.73}, "space_group": "P2_1/c", "hall_symbol": "-P 2ybc", "cell_Å_and_degrees": [18.376, 8.537, 22.337, 90.0, 122.243, 90.0], "fractional_sites": "Ga 0.2528 0.6518 0.5394; O 0.4379 0.3148 0.5327; O 0.1281 0.7082 0.6895; O 0.2528 0.3363 0.7058; O 0.3070 0.7576 0.6325; O 0.2447 0.8508 0.4883; O 0.1896 0.5597 0.4418; N 0.3727 0.6255 0.5517; N 0.1359 0.7072 0.5279; N 0.2599 0.4290 0.5799; C 0.4545 0.7427 0.6681; C 0.0912 0.8652 0.4242; C 0.1394 0.3312 0.4701; C 0.3880 0.7886 0.6764; C 0.1717 0.8986 0.4351; C 0.1351 0.4457 0.4240; C 0.4470 0.6673 0.6079; C 0.0755 0.7851 0.4721; C 0.2068 0.3130 0.5425; C 0.4063 0.8819 0.7403; C 0.1778 0.0040 0.3839; C 0.0665 0.4380 0.3463; C 0.5308 0.6387 0.6118; C 0.9851 0.7957 0.4570; C 0.2175 0.1509 0.5733; C 0.5176 0.0858 0.5926; C 0.2253 0.8854 0.7883; C 0.1442 0.2941 0.7312; C 0.4302 0.1488 0.5363; C 0.1351 0.8185 0.7407; C 0.2310 0.3684 0.7574; C 0.3584 0.3875 0.4816; C 0.1351 0.7780 0.6345; C 0.3163 0.4398 0.7100; C 0.3694 0.5645 0.4889; C 0.1179 0.6501 0.5805; C 0.3329 0.3990 0.6518; H 0.5195 0.7722 0.7111; H 0.0353 0.9157 0.3772; H 0.0931 0.2354 0.4466; H 0.3749 0.9976 0.7229; H 0.4754 0.8994 0.7784; H 0.3777 0.8232 0.7669; H 0.2179 0.9476 0.3670; H 0.2094 0.1150 0.4105; H 0.1140 0.0307 0.3372; H 0.0146 0.3563 0.3353; H 0.0954 0.4028 0.3160; H 0.0393 0.5561 0.3280; H 0.5369 0.5139 0.6027; H 0.5859 0.6733 0.6639; H 0.5336 0.7052 0.5708; H 0.9435 0.8627 0.4085; H 0.9563 0.6787 0.4504; H 0.9838 0.8533 0.5006; H 0.1623 0.0769 0.5373; H 0.2254 0.1541 0.6256; H 0.2745 0.0926 0.5789; H 0.5147 0.9579 0.5966; H 0.5378 0.1369 0.6445; H 0.5665 0.1145 0.5799; H 0.2458 0.9562 0.7586; H 0.2724 0.7903 0.8156; H 0.2265 0.9608 0.8289; H 0.0940 0.3547 0.6833; H 0.1277 0.3012 0.7717; H 0.1451 0.1698 0.7185; H 0.3810 0.1210 0.5490; H 0.4078 0.0955 0.4838; H 0.1157 0.7539 0.7727; H 0.0877 0.9144 0.7130; H 0.2275 0.4966 0.7627; H 0.2817 0.3205 0.8096; H 0.3068 0.3491 0.4896; H 0.3399 0.3523 0.4272; H 0.1998 0.8270 0.6550; H 0.0874 0.8744 0.6095; H 0.3775 0.4288 0.7622; H 0.2941 0.5625 0.7044; H 0.4266 0.5978 0.4879; H 0.3130 0.6177 0.4425; H 0.1607 0.5504 0.6087; H 0.0511 0.6074 0.5560; H 0.3870 0.4724 0.6605; H 0.3544 0.2759 0.6581"}, "gas": {"Ga(C9H16NO2)3": {"search": "The learned potential OrbMol-v2 relaxed 72 shaken starts, with any groups turned, and no other isomer tried. DFT relaxed the shape that it has in the crystal's start, and the potential's lowest. The second ended lower, by 5.2 kJ/mol.", "ligand_atoms_at_bonding_distance": "Ga has 3 N and 3 O", "dipole_D": 2.87, "structure_Å": "Ga -0.410 -0.232 0.479; O -3.389 2.553 -1.051; O 3.742 -1.942 1.130; O 2.258 1.587 -2.704; O 1.036 0.931 1.167; O -0.753 -0.994 2.289; O -1.810 -1.514 -0.189; N -1.843 1.188 0.987; N 1.012 -1.704 0.173; N -0.253 0.507 -1.467; C -0.295 2.668 2.118; C -0.048 -3.206 1.736; C -1.048 -1.550 -2.446; C 0.900 2.009 1.879; C -0.718 -2.268 2.518; C -1.704 -2.091 -1.341; C -1.599 2.279 1.689; C 0.846 -2.924 0.668; C -0.511 -0.235 -2.534; C 2.189 2.545 2.448; C -1.463 -2.708 3.753; C -2.400 -3.423 -1.449; C -2.719 3.212 2.106; C 1.621 -4.105 0.121; C -0.312 0.300 -3.936; C -3.237 4.376 -2.582; C 3.568 -2.707 3.387; C 4.285 0.934 -3.782; C -3.554 2.903 -2.422; C 3.351 -1.536 2.452; C 3.676 1.748 -2.660; C -3.553 1.154 -0.816; C 3.391 -1.000 0.115; C 1.606 2.206 -1.593; C -3.224 0.851 0.640; C 2.155 -1.439 -0.690; C 0.109 1.918 -1.627; H -0.238 3.576 2.717; H -0.130 -4.250 2.041; H -1.090 -2.123 -3.372; H 2.908 2.732 1.633; H 2.641 1.784 3.105; H 2.043 3.472 3.018; H -2.532 -2.466 3.638; H -1.097 -2.139 4.622; H -1.354 -3.783 3.951; H -2.319 -3.864 -2.450; H -3.464 -3.304 -1.187; H -1.965 -4.111 -0.706; H -3.324 3.511 1.239; H -2.306 4.111 2.579; H -3.387 2.725 2.836; H 1.274 -5.034 0.591; H 1.476 -4.193 -0.969; H 2.698 -3.995 0.310; H -0.379 -0.519 -4.663; H 0.653 0.811 -4.044; H -1.108 1.024 -4.184; H -3.354 4.682 -3.633; H -2.202 4.583 -2.271; H -3.912 4.987 -1.965; H 4.616 -3.042 3.358; H 2.920 -3.550 3.105; H 3.323 -2.416 4.420; H 4.036 -0.131 -3.664; H 5.381 1.038 -3.779; H 3.907 1.273 -4.758; H -2.878 2.282 -3.047; H -4.593 2.682 -2.746; H 2.293 -1.217 2.453; H 3.967 -0.665 2.760; H 4.057 1.410 -1.674; H 3.933 2.824 -2.761; H -2.889 0.580 -1.488; H -4.601 0.849 -1.022; H 4.250 -0.921 -0.578; H 3.203 -0.012 0.567; H 1.752 3.307 -1.631; H 2.043 1.829 -0.652; H -3.944 1.371 1.288; H -3.361 -0.231 0.787; H 1.907 -0.623 -1.387; H 2.414 -2.317 -1.303; H -0.345 2.475 -0.790; H -0.318 2.334 -2.554"}}}, "run_times": ["r²SCAN single point on a molecule, to choose its spin, in VASP (85 atoms): 72 s on 32 vCPUs (AMD EPYC).", "rev-vdW-DF2 relaxation of a crystal and its cell in VASP (340 atoms): 5,825 s on 32 vCPUs (AMD EPYC).", "single points on a crystal, up to r²SCAN+rVV10, in VASP (340 atoms): 1,544 s on 32 vCPUs (Intel Xeon).", "single points on a crystal, up to PBE0, in VASP (340 atoms): 7,759 s on 32 vCPUs (AMD EPYC).", "rev-vdW-DF2 single point on a molecule in its crystal's shape, in VASP (85 atoms): 152 s on 32 vCPUs (AMD EPYC).", "a search of a molecule's shapes, with the learned potential OrbMol-v2 (85 atoms): 525 s on 8 vCPUs (Intel Xeon).", "rev-vdW-DF2 relaxation of a molecule in VASP, 2 runs (85 atoms): 822 to 1,658 s each on 32 vCPUs (AMD EPYC).", "single points on a molecule, up to r²SCAN+rVV10, in VASP (85 atoms): 713 s on 32 vCPUs (AMD EPYC).", "single points on a molecule, up to PBE0, in VASP (85 atoms): 1,480 s on 32 vCPUs (AMD EPYC)."]}